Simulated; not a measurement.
{"property": "how strain changes a point defect's energies", "host": "L1₂ Al3Sc", "formula": "Al3Sc", "defect": "Rh on a site of Sc", "symbol": "Rh_Sc", "method": "Plane-wave PAW DFT, in a supercell of 108 sites with 6×6×6 k-points, Methfessel–Paxton smearing of 0.2 eV and the defect's own symmetry, at 0 K and without vibrations, dispersion or spin–orbit coupling. It started on that site and was rattled and relaxed, and no other site was searched. PBEsol relaxed the atoms to 0.005 eV/Å without strain, and to 0.01 at each strain of the series. r²SCAN and RPBE each moved the atoms again, without strain. Each method has its own lattice and elastic constants, and its cutoff's middle is 390 eV in PBEsol, 450 eV in r²SCAN and 390 eV in RPBE. Each relaxed cell was searched for lower electronic states of that symmetry. A strained one starts from the unstrained structure and magnetic order, so another form may come lower under strain. Dipoles come from the stress less the perfect supercell's, averaged over the defect's own symmetry.", "known_error": "On about 4×4×4 k-points the main method (PBEsol, or RPBE in Fe, Co and Ni) missed 63 measured volumes of solutes and vacancies in elemental metals by just over 25% of their mean size on average, with every clear sign right, which narrowly fails a mark that was set beforehand. It was worst in iron and for both vacancies that were checked, whose contractions came out about twice the measured ones. No compound was checked. The series' departures from straight lines depend on the k-mesh, and are unsure.", "definitions": "Strain and stress are positive in tension. The conventional cell's a lies along x and its b in the plane of x and y, and tensors are listed as xx, yy, zz, yz, xz and xy. The elastic dipole is minus the formation energy's slope in the strain, with the atoms' chemical potentials fixed. The relaxation volume is that energy's slope in the pressure, where 1 Å³ is 6.24 meV/GPa. It's the crystal's change of volume at a fixed number of sites. An atom's listed neighbours are only its nearest, and may leave out bonds that are over about a tenth longer. Under biaxial strain the crystal is a film on the named plane with a free face, and under uniaxial stress a bar along the named direction with free sides, both by linear elasticity. Slopes are for the printed orientation under each equivalent plane or direction. The series takes at each sign the one that lowers the energy most, as if the defect could turn.", "notes": [], "host_crystal": {"space_group": "Pm-3m", "a_b_c_Å": {"PBEsol": [4.071, 4.071, 4.071], "r²SCAN": [4.086, 4.086, 4.086], "RPBE": [4.138, 4.138, 4.138]}, "volume_per_atom_Å3": {"PBEsol": 16.87, "r²SCAN": 17.06, "RPBE": 17.71}, "bulk_modulus_GPa": {"PBEsol": 92, "r²SCAN": 94, "RPBE": 83}, "elastic_constants_in_PBEsol_GPa": {"C11": 192, "C12": 42, "C44": 78}}, "structure_in_PBEsol": {"point_group_within_0.04_Å": "4mm", "in_words": "One Rh has 4 Al at 2.48 Å and 4 Al at 2.84 Å, and lies 0.67 Å from a site of Sc, which in the perfect crystal has 12 neighbours at a mean 2.88 Å.", "nearest_atoms_Å": ["Rh 0.00 0.00 0.00", "Al 0.00 1.39 2.06", "Al 2.06 1.39 0.00", "Al 0.00 1.39 -2.06", "Al -2.06 1.39 0.00", "Al 1.95 -0.67 1.95", "Al 1.95 -0.67 -1.95", "Al -1.95 -0.67 1.95", "Al -1.95 -0.67 -1.95"]}, "Bader_charges_and_volumes_in_PBEsol": "Rh -2.61 e and 27.3 Å³; the perfect host's Al -0.36 e and 18.4 Å³; the perfect host's Sc +1.09 e and 12.2 Å³", "elastic_dipole_eV": {"PBEsol": [-3.7, 1.1, -3.7, 0.0, 0.0, 0.0], "r²SCAN": [-4.1, 0.9, -4.1, 0.0, 0.0, 0.0], "RPBE": [-3.4, 1.7, -3.4, 0.0, 0.0, 0.0]}, "relaxation_volume_Å3": {"PBEsol": -3.6, "r²SCAN": -4.1, "RPBE": -3.3}, "slopes_of_the_formation_energy": {"meV_per_%_of_biaxial_strain": {"(0 0 1), (1 0 0)": {"PBEsol": 10, "r²SCAN": 15, "RPBE": 3}, "(0 1 0)": {"PBEsol": 78, "r²SCAN": 85, "RPBE": 75}}, "meV_per_%_of_strain_under_uniaxial_stress": {"[1 0 0], [0 0 1]": {"PBEsol": 32, "r²SCAN": 35, "RPBE": 31}, "[0 1 0]": {"PBEsol": -24, "r²SCAN": -22, "RPBE": -29}}}, "agreement_of_the_methods": "Each of the defect's volumes and slopes has 3 methods. Of the 5 that aren't close to zero, they agree on every sign, and their range is a median 20% of the largest size.", "series_in_PBEsol": {"hydrostatic_pressure": {"volume_change_%": [-1.5, 0.0, 1.5], "pressure_GPa": [1.42, 0.0, -1.33], "defect": {"change_in_formation_energy_meV": [-33, 0, 29], "mean_distance_from_Rh_to_its_4_nearest_Al_Å": [2.487, 2.483, 2.48]}}, "biaxial_strain_on_(0 0 1)_unless_another_is_named": {"strain_%": [-2.0, -1.0, 0.0, 1.0, 2.0], "stress_GPa": [-4.75, -2.26, 0.0, 2.05, 3.88], "volume_change_per_unit_strain": 1.56, "defect": {"plane": ["(0 1 0)", "(0 1 0)", null, "(0 0 1)", "(0 0 1)"], "change_in_formation_energy_meV": [-185, -85, 0, -2, -24], "mean_distance_from_Rh_to_its_4_nearest_Al_Å": [2.473, 2.478, 2.483, 2.477, 2.474]}}, "uniaxial_stress_along_[1 0 0]_unless_another_is_named": {"strain_%": [-1.0, 0.0, 1.0], "stress_GPa": [-1.79, 0.0, 1.74], "volume_change_per_unit_strain": 0.64, "defect": {"direction": ["[1 0 0]", null, "[0 1 0]"], "change_in_formation_energy_meV": [-37, 0, -32], "mean_distance_from_Rh_to_its_4_nearest_Al_Å": [2.481, 2.483, 2.475]}}}, "run_times": ["PBEsol relaxation, in the DFT code (108 atoms): 43 s on 32 vCPUs (AMD EPYC 9755).", "PBEsol relaxation and search for lower states of the perfect supercell, in the DFT code (108 atoms): 32 s on 32 vCPUs (AMD EPYC).", "PBEsol relaxation and search for lower states, in the DFT code (108 atoms): 300 s on 32 vCPUs (AMD EPYC 9755).", "PBEsol relaxations and searches for lower states under strain of the perfect supercell, in the DFT code, 5 runs (108 atoms): 64 to 226 s each on 32 vCPUs (AMD EPYC).", "PBEsol relaxations and searches for lower states under strain, in the DFT code, 3 runs (108 atoms): 433 to 937 s each on 32 vCPUs (AMD EPYC, Intel Xeon).", "r²SCAN relaxation and search for lower states of the perfect supercell, in the DFT code (108 atoms): 53 s on 32 vCPUs (AMD EPYC).", "r²SCAN relaxation and search for lower states, in the DFT code (108 atoms): 460 s on 32 vCPUs (Intel Xeon).", "RPBE relaxation and search for lower states of the perfect supercell, in the DFT code (108 atoms): 46 s on 32 vCPUs (AMD EPYC).", "RPBE relaxation and search for lower states, in the DFT code (108 atoms): 471 s on 32 vCPUs (Intel Xeon)."]}